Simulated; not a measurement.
{"material": "amorphous SiO₂/largely crystalline HfO₂ with an oxide layer of 75% Mo and 25% Ta", "family": "dipole layers between amorphous silica and largely crystalline hafnia", "design": {"dopant": "Ta", "codopant": "Mo", "share": 75}, "added_cations_1e14_per_cm2": {"Mo": 5.44, "Ta": 1.81}, "method": "Learned potentials made this structure. NEP89 quenched the two films, and PET-MAD relaxed them, and then, with every mass set to 25 u, melted the middle of the stack at 5000 K, held it at 3200 K for 4.5 ps, cooled it to 1400 K in 9 ps and then to 100 K, and relaxed it. r²SCAN at 500 eV (PAW, Γ point, dipole correction) then relaxed it for up to 12 steps, towards 0.12 eV/Å. Atoms tagged 0 stayed where the potentials put them, and those tagged 2 moved as one body. The undoped stacks' and crystalline oxides' values were calculated beforehand in the DFT code, with the same PAW files. A threshold shift is the vacuum step of a blank, which is the same stack with a layer of HfO₂, less this stack's.", "check_against_measurements": "This method missed its check: for six elements, differences between mean shifts were 0.32 V off, where 0.25 was allowed and predicting no change gives 0.44. That supports a large change's direction, and not its size. The other quantities are unchecked. No measured shift was compared for Mo.", "limits": "There is no silicon channel, gate metal or fixed charge, and the layer was put at the interface by hand. The potentials have no explicit long-range electrostatics. PET-MAD's energies favour large dipoles more than r²SCAN's do, so it probably exaggerates differences between layers. The slab's free faces can set its gap. The melt's height is fixed by an assumed volume for each oxide, which the added thickness mostly repeats.", "note": "This is one small glass. Its step scatters from glass to glass by 0.6 to 1.2 V, depending on the layer, so only the mean of many is a prediction. A state's shares are as the DFT code divides it among the atoms, and another division would give other shares.", "zero_of_the_shifts": "The blank only adds HfO₂ to HfO₂, which should shift nothing, yet its vacuum step lies 0.26 ± 0.05 V from that of the stack with no layer, for an unknown cause. So the zero of these shifts is unsure by about that much, and those from the blank were mostly more negative than the measured ones.", "threshold_shift_of_all_cells_V": {"mean": -0.42, "standard_error": 0.08, "cells": 127, "mean_from_the_stack_with_no_layer": -0.156}, "r2SCAN": {"vacuum_step_hafnia_less_silica_eV": -0.608, "slab_gap_eV": 2.042, "highest_filled_state_shares": {"O": 0.95, "Si": 0.02, "Hf": 0.01, "Mo": 0.01, "Ta": 0.02}, "lowest_empty_state_shares": {"O": 0.38, "Si": 0.03, "Hf": 0.0, "Mo": 0.58, "Ta": 0.0}, "threshold_shift_V": -0.81, "largest_force_left_eV_per_angstrom": 0.099, "dopants": {"Mo": {"effective_coordination_number": 4.32, "oxygen_bond_angstrom": 1.813, "share_of_its_oxygens_on_Si": 0.33, "share_of_its_oxygens_on_Hf": 0.3}, "Ta": {"effective_coordination_number": 5.14, "oxygen_bond_angstrom": 1.957, "share_of_its_oxygens_on_Si": 0.17, "share_of_its_oxygens_on_Hf": 0.5}}, "Si_O_Si_bridges": 43, "oxygens_on_one_Si": 10, "O_O_bonds": 0}, "structure_from_the_learned_potentials": {"cell_angstrom": [10.5, 10.5, 31.0], "elements": "O O O O O O Si O O O O O Si Si O O Si O O Si O O Si Si O O O Si O Si Si O O O O O Si O O O Si O O Si Si Si O Si Si Si Si Si O O Si Si O O O O O Si O O Si O O O O O O O Hf O Hf Hf O Hf Hf Hf O Hf O O O O O O O Hf Hf O Hf Hf O O O O Hf O O O Hf O O O O Hf O O O O O Hf O O O Hf Hf Hf O Hf O O O Hf Hf O O O O O O O O O O Hf Hf O O O Hf O Mo O Mo O Mo Mo O O O O Mo Ta O O O O O O O O O O O O O O O Mo O Ta O", "tags": "1101110100001111010000111111010101100110101000101111100111111001100000012111212122221221212121112122112121121112211121111222212211221222212111221111111111111111111111111111111", "positions_angstrom": [[9.774, 4.742, 10.239], [8.185, 7.199, 13.759], [5.738, 10.232, 6.506], [8.499, 8.573, 17.5], [1.807, 7.524, 15.021], [4.67, 1.62, 10.493], [6.43, 6.566, 7.734], [0.851, 7.01, 9.753], [1.25, 0.537, 7.619], [0.655, 1.933, 5.499], [3.642, 8.702, 6.944], [6.142, 5.999, 9.256], [6.049, 4.533, 12.061], [5.164, 6.84, 10.268], [10.068, 1.256, 9.277], [5.869, 0.232, 12.286], [0.728, 7.141, 8.135], [2.241, 1.936, 9.631], [9.621, 7.134, 5.588], [8.644, 1.46, 8.473], [10.139, 5.967, 7.893], [3.02, 0.403, 5.826], [3.929, 4.914, 15.034], [10.291, 2.18, 12.74], [9.417, 7.018, 11.462], [9.283, 2.578, 11.568], [10.352, 8.613, 13.354], [1.351, 4.835, 13.35], [0.461, 9.756, 5.393], [6.358, 9.188, 12.159], [0.999, 1.764, 8.656], [5.004, 5.658, 11.424], [2.16, 6.698, 7.483], [7.999, 10.389, 15.437], [7.353, 4.392, 11.148], [4.944, 6.432, 7.02], [1.363, 0.512, 6.002], [7.993, 2.697, 9.333], [7.982, 9.142, 12.095], [7.773, 0.113, 8.247], [3.439, 0.841, 9.816], [8.379, 9.39, 6.077], [9.207, 1.895, 13.954], [7.14, 9.61, 7.134], [4.124, 10.233, 6.883], [3.674, 7.267, 7.655], [5.514, 3.04, 12.441], [10.28, 2.947, 6.483], [1.003, 8.839, 14.497], [9.048, 8.024, 12.655], [2.277, 0.308, 12.465], [8.621, 3.619, 10.533], [0.766, 3.354, 13.176], [0.056, 8.493, 7.54], [9.87, 8.713, 6.087], [4.918, 1.569, 12.091], [0.268, 9.449, 15.815], [2.121, 9.714, 13.649], [5.042, 3.783, 15.334], [0.788, 0.969, 12.335], [1.161, 5.609, 11.929], [9.252, 5.818, 6.536], [8.962, 2.128, 7.021], [5.722, 8.217, 10.992], [0.058, 6.063, 10.824], [9.746, 4.379, 5.892], [3.961, 7.389, 9.25], [6.796, 8.162, 7.797], [7.65, 5.815, 6.942], [4.055, 0.388, 8.377], [0.745, 3.134, 7.799], [2.796, 10.305, 10.948], [5.133, 6.718, 24.076], [6.888, 4.901, 20.23], [5.229, 0.574, 20.202], [8.75, 5.692, 20.419], [5.132, 2.834, 25.55], [6.891, 8.457, 21.486], [3.382, 4.13, 25.18], [1.43, 0.749, 19.967], [1.633, 2.834, 25.552], [6.884, 9.381, 25.177], [10.383, 0.351, 23.791], [6.882, 2.88, 23.595], [1.677, 4.262, 21.716], [5.135, 8.086, 25.548], [5.132, 0.026, 25.602], [5.516, 4.036, 18.187], [3.381, 2.879, 23.595], [1.543, 5.722, 20.272], [3.383, 9.38, 25.177], [1.54, 10.347, 17.992], [6.88, 4.13, 25.18], [10.343, 3.13, 21.551], [3.315, 6.829, 20.059], [10.321, 4.488, 20.032], [3.383, 0.352, 23.788], [1.723, 9.505, 21.142], [8.631, 6.716, 24.078], [10.386, 8.13, 23.591], [8.711, 9.559, 21.65], [6.819, 9.829, 19.948], [10.383, 9.378, 25.179], [1.579, 1.722, 21.897], [3.384, 5.602, 23.791], [3.533, 2.61, 16.966], [5.13, 1.753, 21.938], [1.632, 6.716, 24.075], [10.253, 6.853, 16.773], [8.55, 0.615, 18.1], [3.969, 9.648, 16.424], [8.633, 8.085, 25.549], [8.632, 0.027, 25.607], [6.84, 3.265, 21.552], [3.374, 1.458, 20.066], [4.929, 4.24, 21.566], [10.384, 2.878, 23.598], [8.46, 0.57, 20.233], [10.429, 8.427, 21.436], [3.303, 3.003, 21.445], [6.854, 1.916, 20.064], [5.134, 1.467, 24.077], [3.384, 8.129, 23.593], [1.632, 5.276, 25.603], [5.132, 5.276, 25.604], [4.932, 5.529, 19.97], [1.633, 1.466, 24.079], [8.634, 2.835, 25.552], [3.233, 4.278, 19.603], [7.654, 7.466, 19.803], [8.629, 5.276, 25.606], [6.881, 5.602, 23.79], [1.633, 7.062, 21.968], [6.886, 8.131, 23.592], [1.632, 8.084, 25.546], [6.885, 0.354, 23.79], [1.634, 0.025, 25.605], [3.437, 8.314, 21.41], [10.382, 4.13, 25.181], [8.523, 1.772, 21.99], [5.3, 6.996, 21.655], [8.636, 7.014, 21.997], [8.635, 1.467, 24.081], [10.38, 5.602, 23.792], [3.012, 9.223, 17.748], [5.682, 6.833, 18.355], [6.441, 6.842, 14.339], [10.122, 1.331, 16.482], [7.421, 7.143, 17.999], [5.368, 2.76, 17.047], [5.911, 8.436, 13.576], [0.475, 5.576, 14.487], [4.701, 6.333, 14.653], [2.914, 4.672, 13.782], [1.14, 6.115, 16.221], [9.893, 9.956, 17.553], [0.864, 4.113, 16.39], [2.291, 7.683, 17.478], [5.454, 1.269, 17.985], [6.915, 6.926, 16.01], [3.503, 1.331, 12.874], [8.323, 5.685, 18.126], [8.645, 4.276, 21.896], [5.044, 9.567, 21.674], [10.175, 1.677, 20.178], [3.908, 9.406, 19.356], [3.124, 5.262, 16.385], [10.171, 9.732, 19.488], [10.42, 7.021, 20.054], [7.191, 2.51, 16.213], [6.602, 5.214, 13.455], [8.58, 1.462, 15.629], [1.489, 5.54, 18.22], [2.143, 3.754, 17.724], [1.409, 2.414, 18.686]]}, "structure_after_r2SCAN": {"cell_angstrom": [10.5, 10.5, 31.0], "elements": "O O O O O O Si O O O O O Si Si O O Si O O Si O O Si Si O O O Si O Si Si O O O O O Si O O O Si O O Si Si Si O Si Si Si Si Si O O Si Si O O O O O Si O O Si O O O O O O O Hf O Hf Hf O Hf Hf Hf O Hf O O O O O O O Hf Hf O Hf Hf O O O O Hf O O O Hf O O O O Hf O O O O O Hf O O O Hf Hf Hf O Hf O O O Hf Hf O O O O O O O O O O Hf Hf O O O Hf O Mo O Mo O Mo Mo O O O O Mo Ta O O O O O O O O O O O O O O O Mo O Ta O", "tags": "1101110100001111010000111111010101100110101000101111100111111001100000012111212122221221212121112122112121121112211121111222212211221222212111221111111111111111111111111111111", "positions_angstrom": [[9.745, 4.744, 10.248], [8.154, 7.23, 13.721], [5.738, 10.232, 6.506], [8.392, 8.68, 17.39], [1.75, 7.544, 14.938], [4.658, 1.644, 10.479], [6.43, 6.566, 7.734], [0.824, 7.029, 9.746], [1.25, 0.537, 7.619], [0.655, 1.933, 5.499], [3.642, 8.702, 6.944], [6.142, 5.999, 9.256], [6.032, 4.542, 12.065], [5.163, 6.845, 10.267], [10.07, 1.253, 9.27], [5.838, 0.253, 12.261], [0.728, 7.141, 8.135], [2.247, 1.958, 9.611], [9.621, 7.134, 5.588], [8.644, 1.46, 8.473], [10.139, 5.967, 7.893], [3.02, 0.403, 5.826], [3.871, 5.012, 14.984], [10.259, 2.21, 12.746], [9.363, 7.043, 11.419], [9.235, 2.555, 11.566], [10.316, 8.658, 13.292], [1.302, 4.878, 13.316], [0.461, 9.756, 5.393], [6.333, 9.213, 12.145], [0.999, 1.764, 8.656], [4.992, 5.668, 11.418], [2.16, 6.698, 7.483], [7.952, 10.501, 15.376], [7.321, 4.38, 11.137], [4.944, 6.432, 7.02], [1.363, 0.512, 6.002], [7.988, 2.697, 9.323], [7.955, 9.181, 12.062], [7.773, 0.113, 8.247], [3.433, 0.856, 9.807], [8.379, 9.39, 6.077], [9.213, 2.004, 13.999], [7.14, 9.61, 7.134], [4.124, 10.233, 6.883], [3.674, 7.267, 7.655], [5.476, 3.058, 12.444], [10.28, 2.947, 6.483], [0.961, 8.872, 14.441], [9.009, 8.052, 12.616], [2.244, 0.336, 12.445], [8.598, 3.613, 10.537], [0.756, 3.392, 13.083], [0.056, 8.493, 7.54], [9.87, 8.713, 6.087], [4.89, 1.591, 12.078], [0.232, 9.481, 15.76], [2.096, 9.738, 13.618], [4.984, 3.874, 15.276], [0.751, 0.991, 12.338], [1.131, 5.67, 11.905], [9.252, 5.818, 6.536], [8.962, 2.128, 7.021], [5.719, 8.228, 10.975], [0.017, 6.084, 10.81], [9.746, 4.379, 5.892], [3.961, 7.389, 9.25], [6.796, 8.162, 7.797], [7.65, 5.815, 6.942], [4.055, 0.388, 8.377], [0.745, 3.134, 7.799], [2.767, 10.33, 10.929], [4.985, 6.931, 23.987], [6.743, 5.078, 20.16], [5.098, 0.752, 20.103], [8.602, 5.86, 20.344], [4.984, 3.047, 25.46], [6.749, 8.659, 21.404], [3.234, 4.343, 25.09], [1.309, 0.904, 19.894], [1.485, 3.047, 25.462], [6.736, 9.594, 25.088], [10.235, 0.564, 23.702], [6.734, 3.093, 23.506], [1.545, 4.437, 21.607], [4.987, 8.299, 25.458], [4.984, 0.239, 25.512], [5.404, 4.133, 18.13], [3.232, 3.092, 23.505], [1.39, 5.892, 20.176], [3.235, 9.593, 25.088], [1.429, 10.441, 17.944], [6.732, 4.343, 25.09], [10.195, 3.296, 21.455], [3.17, 6.982, 19.981], [10.17, 4.65, 19.948], [3.235, 0.565, 23.698], [1.587, 9.665, 21.042], [8.482, 6.929, 23.988], [10.238, 8.343, 23.502], [8.572, 9.76, 21.547], [6.683, 10.008, 19.849], [10.235, 9.591, 25.089], [1.441, 1.903, 21.806], [3.236, 5.816, 23.701], [3.445, 2.702, 16.885], [5.003, 1.955, 21.841], [1.484, 6.929, 23.986], [10.166, 6.961, 16.649], [8.444, 0.764, 17.932], [3.837, 9.795, 16.322], [8.485, 8.298, 25.459], [8.484, 0.24, 25.517], [6.697, 3.444, 21.46], [3.243, 1.614, 19.992], [4.776, 4.438, 21.476], [10.235, 3.091, 23.508], [8.324, 0.747, 20.106], [10.275, 8.597, 21.343], [3.172, 3.182, 21.358], [6.727, 2.097, 19.961], [4.986, 1.68, 23.987], [3.236, 8.342, 23.503], [1.484, 5.489, 25.513], [4.984, 5.489, 25.515], [4.791, 5.696, 19.865], [1.484, 1.679, 23.99], [8.486, 3.048, 25.463], [3.112, 4.421, 19.493], [7.523, 7.666, 19.717], [8.481, 5.489, 25.516], [6.733, 5.815, 23.7], [1.481, 7.244, 21.874], [6.738, 8.344, 23.502], [1.484, 8.297, 25.457], [6.737, 0.567, 23.7], [1.485, 0.238, 25.515], [3.306, 8.484, 21.322], [10.234, 4.343, 25.092], [8.38, 1.962, 21.882], [5.164, 7.2, 21.548], [8.496, 7.216, 21.906], [8.486, 1.68, 23.991], [10.232, 5.815, 23.702], [2.908, 9.35, 17.657], [5.563, 6.964, 18.265], [6.408, 6.868, 14.298], [10.147, 1.36, 16.422], [7.317, 7.275, 17.939], [5.288, 2.87, 16.975], [5.891, 8.476, 13.554], [0.401, 5.6, 14.436], [4.646, 6.404, 14.557], [2.862, 4.722, 13.743], [1.058, 6.194, 16.165], [9.81, 10.053, 17.452], [0.794, 4.196, 16.336], [2.232, 7.786, 17.404], [5.363, 1.366, 17.899], [6.849, 6.938, 15.977], [3.47, 1.357, 12.848], [8.238, 5.829, 18.082], [8.504, 4.461, 21.818], [4.898, 9.763, 21.588], [10.051, 1.817, 20.095], [3.808, 9.542, 19.26], [3.069, 5.369, 16.331], [10.01, 9.855, 19.383], [10.277, 7.185, 19.962], [7.134, 2.625, 16.167], [6.595, 5.221, 13.446], [8.541, 1.556, 15.667], [1.367, 5.659, 18.125], [2.082, 3.851, 17.664], [1.292, 2.538, 18.6]]}, "run_times": ["melt and quench of 2 cells with the learned potential PET-MAD, 64 runs (175 atoms): 2,414 to 6,155 s each on 4 vCPUs (AMD EPYC, Intel Xeon).", "r²SCAN relaxation, 128 runs (175 atoms): 132 to 1,248 s each on 16 vCPUs (AMD EPYC, Intel Xeon).", "HSE06 single point, 4 runs (175 atoms): 655 to 1,782 s each on 16 vCPUs (AMD EPYC, Intel Xeon)."]}